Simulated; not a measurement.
{"fragment": "Ir(cyclo[CCHCHCHCH])(C2H4)2", "formula": "IrC9H12", "face": "Ir(211)", "about": "Part of a network of reactions for the thermal atomic layer deposition of Ir on itself. The slab was cut from the crystal at rev-vdW-DF2's lattice (a = 3.859 Å), and is 8.5 Å thick, with its lowest 50% of atoms held. It has (111) terraces three atoms wide, between (100) steps. In rev-vdW-DF2's tests of this slab with Cl, CO and an adatom, a finer k-mesh than the energies' moved an energy of adsorption by up to 0.008 eV (0.4%), a wider cell (where the site was the same) by 0.009 eV (0.5%), and more held layers by 0.02 eV (1.2%), where the percentages are of those energies' mean size.", "method": "Plane-wave PAW DFT. rev-vdW-DF2 made the structures and vibrations, from starts that learned potentials proposed, and r²SCAN+rVV10, optB88-vdW and RPBE are single points on those structures. optB88-vdW is close kin to rev-vdW-DF2, so their agreement shows little, and RPBE has no dispersion, so it binds large fragments too weakly. A star marks what is adsorbed. Each fragment is alone in its cell on a clean face, where a film that grows is crowded and rough. Energies are electronic, with no zero-point energy unless they say so. The slab is Ir120, with its lowest 60 atoms held, in a cell of 1.82 nm² by 25 Å, with a dipole correction. Its k-mesh is 2×2 shifted for structures and 2×2 shifted for energies, which are extrapolated from a Gaussian smearing of 0.2 eV. Each energy had a search for lower electronic states. rev-vdW-DF2's also tested for a magnet, and the other methods have spin only where it found one. Free molecules and solids were relaxed in rev-vdW-DF2 too, in cells and meshes of their own, and each method has one cutoff for them and the slab. Atoms count as bonded within 1.22 times the sum of their covalent radii plus 0.1 Å, and hollows of different stacking aren't told apart. Wavenumbers are with the slab held still, so by the reduced mass the stretch of a bond to one of its atoms is too low, by up to about half where that atom is much the lighter.", "search": "The learned potential PET-MAD relaxed 112 starts, which were made by docking it at random sites. It then tried 96 changes to the lowest. Another learned potential relaxed 144 more starts. DFT relaxed 3 of the proposed structures.", "known_errors": ["Against 9 binding energies of H, O and small molecules on Ru, Rh and Ir, derived from measurements, the mean absolute error was 0.33 eV (29% of the mean size) in rev-vdW-DF2, 0.49 (43%) in r²SCAN+rVV10, 0.33 (29%) in optB88-vdW and 0.29 (25%) in RPBE. In rev-vdW-DF2, all of them were too strong. RPBE's error is mostly that of NH₃ and two alkanes, which it binds too weakly or not at all. In rev-vdW-DF2, 7 differences between them of over 0.2 eV (0.61 on average) were 25% off, and 100% had the right sign. So rev-vdW-DF2 missed our pass mark (0.2 eV and 25%, with differences under 50% off and 85% right in sign). Trends between faces are barely tested. No measured case had a halogen, a precursor or a large ligand, or was on Mo or a compound.", "In all 26 whole reactions that were checked against tabulated enthalpies (of metal halides, carbonyls and RuO₄), all four methods put the way from the gaseous precursor to the film too far uphill, by a mean 1.6 to 1.9 eV a molecule (47% to 57% of the mean size). Their spread doesn't show this error, and how it's shared among the steps is unknown.", "A random 75 early fragments were searched again, about three times as hard and from another seed. In rev-vdW-DF2 that found a state over 0.1 eV lower (3% of a mean formation energy) in 6 of them, by at most 0.8 eV. The larger ones among them had had about 50 to 65 starts on PET-MAD, where later ones have 112."], "first_starts_that_became_something_else_on_PET-MAD": {"Ir(cyclo[CCHCHCHCH])(CH2CH)(C2H4)* + H*": 7, "Ir(cyclo[CCHCHCHCH])(C2H4)* + C2H4*": 5, "Ir(cyclo[C(CH2CH2)CHCHCHCH])(C2H4)*": 2, "Ir(cyclo[CCHCCHCH])(C2H4)2* + H*": 1, "others": 1}, "formation_energy_eV": {"reaction": "Ir(solid) + 9 CH4(g) → Ir(cyclo[CCHCHCHCH])(C2H4)2* + 12 H2(g)", "rev-vdW-DF2": 5.91, "r²SCAN+rVV10": 6.38, "optB88-vdW": 6.1, "RPBE": 9.31, "range": "3.40 eV, 49% of their mean size (0.47 eV without RPBE)", "signs": "agree"}, "in_rev-vdW-DF2": {"bonded": "Ir to 5 Ir; C to 1 Ir (×7); H to 1 Ir", "bonds_to_the_slab_Å": {"Ir1–Ir(s)": [2.61, 2.71, 2.75, 2.83, 2.85], "C2–Ir(s)": [2.13], "C11–Ir(s)": [2.09], "H12–Ir(s)": [1.95], "C14–Ir(s)": [2.15], "C15–Ir(s)": [2.2], "C17–Ir(s)": [2.22], "C19–Ir(s)": [2.23], "C21–Ir(s)": [2.19]}, "own_bonds_Å": {"Ir1–C5": 2.12, "C2–C5": 1.5, "Ir1–C8": 2.14, "C8–C11": 1.5, "C11–H12": 1.18, "Ir1–C14": 2.12, "C14–C15": 1.51, "C15–C17": 1.44, "C17–C19": 1.47, "C14–C21": 1.51, "C19–C21": 1.44}, "bader_charge_e": -0.32, "bader_charges_e": {"Ir1": 0.38, "C2": -0.13, "C5": -0.1, "C8": -0.08, "C11": -0.18, "C14": -0.21, "C15": -0.1, "C17": -0.09, "C19": -0.09, "C21": -0.1}, "work_function_eV": {"clean": 5.53, "with_it": 4.74}, "d_band_centre_of_the_bonded_atoms_when_clean_eV": -2.04, "largest_move_of_a_slab_atom_Å": 0.14, "wavenumbers_cm-1": "56 68 71 102 122 134 163 194 212 224 252 256 337 391 407 436 446 506 523 551 570 573 624 709 727 745 758 787 792 837 866 922 934 938 965 970 978 988 1029 1035 1041 1064 1070 1129 1165 1172 1215 1275 1303 1326 1341 1350 1383 1395 2087 2827 2919 2929 2956 2959 2985 2993 3075 3084 3097 3107", "poses_and_their_eV_above_it_on_the_structures_mesh": [["Ir to 5 Ir; C to 1 Ir (×7); H to 1 Ir", 0.0], ["Ir to 5 Ir; C to 1 Ir (×6); H to 1 Ir (×2); C to 2 Ir", 0.09]], "structure_Å": "Ir1 0.00 0.00 0.95; C2 -1.50 -2.21 2.15; H3 -2.46 -2.01 2.64; H4 -1.25 -3.29 2.27; C5 -0.39 -1.30 2.58; H6 0.56 -1.84 2.76; H7 -0.64 -0.70 3.47; C8 -0.67 1.69 2.08; H9 -0.47 1.50 3.15; H10 -0.05 2.53 1.73; C11 -2.13 1.91 1.79; H12 -2.36 3.07 1.79; H13 -2.82 1.51 2.56; C14 2.02 0.37 1.48; C15 3.09 -0.63 1.83; H16 2.85 -1.66 2.11; C17 4.30 0.04 2.21; H18 5.12 -0.40 2.79; C19 4.04 1.49 2.21; H20 4.64 2.20 2.78; C21 2.66 1.69 1.84; H22 2.07 2.55 2.15; Ir(s) -0.35 1.28 -1.42; Ir(s) 0.20 -1.44 -1.39; Ir(s) 2.02 0.36 -0.67; Ir(s) -2.56 0.81 0.06; Ir(s) -1.99 -1.87 0.11; Ir(s) -3.11 3.48 0.04; Ir(s) 4.44 -0.59 0.09; Ir(s) 3.89 2.15 0.09"}, "notes_on_the_results": {"doubts": ["It has a ring that lies on the slab, and holds its Ir by only one carbon, so it's well on the way to splitting."]}, "run_times": ["a search for a fragment's poses with the learned potential PET-MAD (142 atoms): 2,249 s on 16 vCPUs (Intel Xeon).", "relaxations with a learned potential, and not DFT (142 atoms): 61 s on one shared H100.", "rev-vdW-DF2 relaxation of a slab, 4 runs (120 to 142 atoms): 117 to 1,086 s each on 16 vCPUs (AMD EPYC, Intel Xeon).", "rev-vdW-DF2 single point on a slab, with a search for lower electronic states, 4 runs (120 to 142 atoms): 74 to 1,386 s each on 16 vCPUs (AMD EPYC, Intel Xeon).", "r²SCAN+rVV10 single point on a slab, with a search for lower electronic states, 2 runs (120 to 142 atoms): 294 to 369 s each on 16 vCPUs (AMD EPYC).", "optB88-vdW single point on a slab, with a search for lower electronic states, 2 runs (120 to 142 atoms): 95 to 106 s each on 16 vCPUs (AMD EPYC).", "RPBE single point on a slab, with a search for lower electronic states, 2 runs (120 to 142 atoms): 81 to 160 s each on 16 vCPUs (AMD EPYC, Intel Xeon).", "rev-vdW-DF2 force constants of an adsorbate by finite differences in the DFT code, 4 runs (142 atoms): 1,229 to 2,325 s each on 16 vCPUs (AMD EPYC, Intel Xeon)."]}